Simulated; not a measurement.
{"material": "amorphous Sc₀.₈Zn₀.₂O₁.₄ on GaN", "family": "amorphous insulators on GaN and silicon carbide", "design": {"channel": "GaN", "host": "Sc", "guest": "Zn", "share": 0.2, "nitrogen": 0}, "what": "one periodic stack of amorphous Sc₀.₈Zn₀.₂O₁.₄ and GaN(0001), with two interfaces", "formula": "Ga120Sc40Zn10H18N120O79", "method": "Quenched from the melt with the learned potential PET-MAD, and partly relaxed in r²SCAN with the channel's inner planes held. The barriers use this stack's line-up, HSE06 edges for the channel, and dielectric-dependent PBE0 edges for the vibrating glass. The channel is two mirrored halves, whose backs are capped with hydrogen and face each other across a gap.", "check_against_measurements": {"summary": "Barriers for holes were compared with 18 photoemission values from three groups, mostly of simple oxides on GaN. A change of insulator within one group's values was 0.63 eV off, against 1.03 eV for predicting no change, but among the metal oxides alone it was hardly better than predicting no change. Barriers for electrons failed the same check (1.6 eV off, no better than no change), and oxynitrides, the interface's own dipole and the other properties are unchecked.", "properties": {"barrier for holes": {"bar": "missed, with an error in a change of 0.63 eV, where 0.5 was allowed and predicting no change gives 1.03", "least_change_taken_as_resolved": "0.65 eV"}}, "failed": {"barrier for electrons": "an error in a change of 1.63 eV, against a bar of 0.50 and 1.60 for predicting no change"}}, "known_limit": "Against 12 measured cases on GaN and SiC, ten of this method's conduction edges were within about 0.8 eV, as often high as low. MgO's was about 3 eV too low, and that of an oxide of Al and Ti 1.5 eV too high. So a change in the barrier for electrons between insulators was no better than predicting none.", "caveats": ["By our own rule, a cell is partly crystallised if its cations' strongest Bragg peak is over half a perfect crystal's. Glassy ones have 0.15 to 0.4 of it, and some lie between.", "The hybrid's gaps of these glasses can miss those of real films by about 2 eV either way. Silica's is 9.9 eV against a measured 8.9 (Afanas'ev and Stesmans, 2000), and MgO's barriers on GaN are 2.3 eV for holes and 0.1 for electrons, against a measured 1.2 and 2.8 (Supardan and colleagues, 2019)."], "quench_ps": 13.8, "partly_crystallised": false, "strongest_bragg_peak_of_the_cations": 0.28, "barriers_ev": {"electrons": 1.255, "holes": 1.046}, "r2scan_gap_at_one_k_point_ev": 2.145, "largest_force_left_ev_angstrom": 0.106, "structure_from_learned_potential": {"lattice_angstrom": [[9.567, 5.524, 0.0], [-9.567, 5.524, 0.0], [0.0, 0.0, 46.657]], "sites_fractional": [["Ga", 0.0062, 0.5038, 0.601], ["Ga", 0.1709, 0.8365, 0.6013], ["Ga", 0.0056, 0.0023, 0.6014], ["Ga", 0.1728, 0.3356, 0.6017], ["Ga", 0.3394, 0.6697, 0.601], ["Ga", 0.337, 0.1666, 0.6021], ["Ga", 0.5047, 0.5027, 0.6014], ["Ga", 0.6696, 0.8355, 0.6016], ["Ga", 0.5048, 0.005, 0.6024], ["Ga", 0.6745, 0.3368, 0.6013], ["Ga", 0.8372, 0.669, 0.6008], ["Ga", 0.8391, 0.1702, 0.6012], ["N", 0.1724, 0.6702, 0.5875], ["N", 0.3385, 0.0026, 0.5878], ["N", 0.1713, 0.1677, 0.5876], ["N", 0.338, 0.5015, 0.5877], ["N", 0.505, 0.8386, 0.5879], ["N", 0.5046, 0.3349, 0.5885], ["N", 0.6688, 0.6692, 0.5875], ["N", 0.8375, 0.0019, 0.5882], ["N", 0.6726, 0.17, 0.5876], ["N", 0.8392, 0.5039, 0.5872], ["N", 0.0035, 0.8357, 0.5875], ["N", 0.0059, 0.3356, 0.5877], ["Ga", 0.1674, 0.6672, 0.5458], ["Ga", 0.3342, 0.0004, 0.546], ["Ga", 0.1674, 0.1667, 0.5459], ["Ga", 0.3338, 0.5, 0.5458], ["Ga", 0.5007, 0.8344, 0.546], ["Ga", 0.5005, 0.3334, 0.5462], ["Ga", 0.6667, 0.667, 0.5457], ["Ga", 0.8338, 0.0001, 0.546], ["Ga", 0.6673, 0.1669, 0.5459], ["Ga", 0.8341, 0.5005, 0.5456], ["Ga", 0.0005, 0.8337, 0.5458], ["Ga", 0.0009, 0.3336, 0.5459], ["N", 0.0, 0.5, 0.532], ["N", 0.1667, 0.8333, 0.532], ["N", 0.0, 0.0, 0.532], ["N", 0.1667, 0.3333, 0.532], ["N", 0.3333, 0.6667, 0.532], ["N", 0.3333, 0.1667, 0.532], ["N", 0.5, 0.5, 0.532], ["N", 0.6667, 0.8333, 0.532], ["N", 0.5, 0.0, 0.532], ["N", 0.6667, 0.3333, 0.532], ["N", 0.8333, 0.6667, 0.532], ["N", 0.8333, 0.1667, 0.532], ["Ga", 0.0, 0.5, 0.49], ["Ga", 0.1667, 0.8333, 0.49], ["Ga", 0.0, 0.0, 0.49], ["Ga", 0.1667, 0.3333, 0.49], ["Ga", 0.3333, 0.6667, 0.49], ["Ga", 0.3333, 0.1667, 0.49], ["Ga", 0.5, 0.5, 0.49], ["Ga", 0.6667, 0.8333, 0.49], ["Ga", 0.5, 0.0, 0.49], ["Ga", 0.6667, 0.3333, 0.49], ["Ga", 0.8333, 0.6667, 0.49], ["Ga", 0.8333, 0.1667, 0.49], ["N", 0.1667, 0.6667, 0.4763], ["N", 0.3333, 1.0, 0.4763], ["N", 0.1667, 0.1667, 0.4763], ["N", 0.3333, 0.5, 0.4763], ["N", 0.5, 0.8333, 0.4763], ["N", 0.5, 0.3333, 0.4763], ["N", 0.6667, 0.6667, 0.4763], ["N", 0.8333, 1.0, 0.4763], ["N", 0.6667, 0.1667, 0.4763], ["N", 0.8333, 0.5, 0.4763], ["N", 0.0, 0.8333, 0.4763], ["N", 1.0, 0.3333, 0.4763], ["Ga", 0.1667, 0.6667, 0.4344], ["Ga", 0.3333, 1.0, 0.4344], ["Ga", 0.1667, 0.1667, 0.4344], ["Ga", 0.3333, 0.5, 0.4344], ["Ga", 0.5, 0.8333, 0.4344], ["Ga", 0.5, 0.3333, 0.4344], ["Ga", 0.6667, 0.6667, 0.4344], ["Ga", 0.8333, 1.0, 0.4344], ["Ga", 0.6667, 0.1667, 0.4344], ["Ga", 0.8333, 0.5, 0.4344], ["Ga", 0.0, 0.8333, 0.4344], ["Ga", 1.0, 0.3333, 0.4344], ["N", 0.0, 0.5, 0.4206], ["N", 0.1667, 0.8333, 0.4206], ["N", 0.0, 0.0, 0.4206], ["N", 0.1667, 0.3333, 0.4206], ["N", 0.3333, 0.6667, 0.4206], ["N", 0.3333, 0.1667, 0.4206], ["N", 0.5, 0.5, 0.4206], ["N", 0.6667, 0.8333, 0.4206], ["N", 0.5, 0.0, 0.4206], ["N", 0.6667, 0.3333, 0.4206], ["N", 0.8333, 0.6667, 0.4206], ["N", 0.8333, 0.1667, 0.4206], ["Ga", 0.0, 0.5, 0.3787], ["Ga", 0.1667, 0.8333, 0.3787], ["Ga", 0.0, 0.0, 0.3787], ["Ga", 0.1667, 0.3333, 0.3787], ["Ga", 0.3333, 0.6667, 0.3787], ["Ga", 0.3333, 0.1667, 0.3787], ["Ga", 0.5, 0.5, 0.3787], ["Ga", 0.6667, 0.8333, 0.3787], ["Ga", 0.5, 0.0, 0.3787], ["Ga", 0.6667, 0.3333, 0.3787], ["Ga", 0.8333, 0.6667, 0.3787], ["Ga", 0.8333, 0.1667, 0.3787], ["N", 0.1667, 0.6667, 0.365], ["N", 0.3333, 1.0, 0.365], ["N", 0.1667, 0.1667, 0.365], ["N", 0.3333, 0.5, 0.365], ["N", 0.5, 0.8333, 0.365], ["N", 0.5, 0.3333, 0.365], ["N", 0.6667, 0.6667, 0.365], ["N", 0.8333, 1.0, 0.365], ["N", 0.6667, 0.1667, 0.365], ["N", 0.8333, 0.5, 0.365], ["N", 0.0, 0.8333, 0.365], ["N", 1.0, 0.3333, 0.365], ["H", 0.3333, 1.0, 0.3431], ["H", 0.1667, 0.1667, 0.3431], ["H", 0.3333, 0.5, 0.3431], ["H", 0.5, 0.8333, 0.3431], ["H", 0.6667, 0.6667, 0.3431], ["H", 0.6667, 0.1667, 0.3431], ["H", 0.8333, 0.5, 0.3431], ["H", 0.0, 0.8333, 0.3431], ["H", 1.0, 0.3333, 0.3431], ["Ga", 0.9976, 0.5, 0.9998], ["Ga", 0.1641, 0.8316, 0.9989], ["Ga", 0.9972, 0.9971, 0.999], ["Ga", 0.1649, 0.3309, 0.0014], ["Ga", 0.3307, 0.6663, 0.0004], ["Ga", 0.3295, 0.1627, 0.9998], ["Ga", 0.4964, 0.4969, 0.0017], ["Ga", 0.6624, 0.8309, 0.0005], ["Ga", 0.4967, 0.9991, 0.0003], ["Ga", 0.6661, 0.3315, 0.0001], ["Ga", 0.8328, 0.6683, 0.0002], ["Ga", 0.8338, 0.1687, 0.0014], ["N", 0.1641, 0.666, 0.0135], ["N", 0.3309, 0.9982, 0.0138], ["N", 0.1632, 0.163, 0.0136], ["N", 0.3308, 0.4986, 0.0145], ["N", 0.4973, 0.8328, 0.0139], ["N", 0.4975, 0.3296, 0.0136], ["N", 0.6634, 0.6656, 0.0141], ["N", 0.8312, 0.9984, 0.0132], ["N", 0.6654, 0.1658, 0.0141], ["N", 0.8314, 0.5002, 0.0136], ["N", 0.9982, 0.8334, 0.0138], ["N", 0.9995, 0.334, 0.0143], ["Ga", 0.1663, 0.6669, 0.0553], ["Ga", 0.3329, 0.9995, 0.0554], ["Ga", 0.1662, 0.1657, 0.0555], ["Ga", 0.3331, 0.5001, 0.056], ["Ga", 0.4997, 0.8334, 0.0557], ["Ga", 0.4997, 0.3324, 0.0556], ["Ga", 0.6667, 0.6668, 0.0558], ["Ga", 0.8335, 0.9997, 0.0554], ["Ga", 0.6664, 0.1666, 0.0558], ["Ga", 0.8333, 0.5002, 0.0555], ["Ga", 0.0002, 0.8336, 0.0554], ["Ga", 0.0001, 0.3338, 0.0559], ["N", 0.0, 0.5, 0.0694], ["N", 0.1667, 0.8333, 0.0694], ["N", 0.0, 0.0, 0.0694], ["N", 0.1667, 0.3333, 0.0694], ["N", 0.3333, 0.6667, 0.0694], ["N", 0.3333, 0.1667, 0.0694], ["N", 0.5, 0.5, 0.0694], ["N", 0.6667, 0.8333, 0.0694], ["N", 0.5, 0.0, 0.0694], ["N", 0.6667, 0.3333, 0.0694], ["N", 0.8333, 0.6667, 0.0694], ["N", 0.8333, 0.1667, 0.0694], ["Ga", 0.0, 0.5, 0.1113], ["Ga", 0.1667, 0.8333, 0.1113], ["Ga", 0.0, 0.0, 0.1113], ["Ga", 0.1667, 0.3333, 0.1113], ["Ga", 0.3333, 0.6667, 0.1113], ["Ga", 0.3333, 0.1667, 0.1113], ["Ga", 0.5, 0.5, 0.1113], ["Ga", 0.6667, 0.8333, 0.1113], ["Ga", 0.5, 0.0, 0.1113], ["Ga", 0.6667, 0.3333, 0.1113], ["Ga", 0.8333, 0.6667, 0.1113], ["Ga", 0.8333, 0.1667, 0.1113], ["N", 0.1667, 0.6667, 0.1251], ["N", 0.3333, 1.0, 0.1251], ["N", 0.1667, 0.1667, 0.1251], ["N", 0.3333, 0.5, 0.1251], ["N", 0.5, 0.8333, 0.1251], ["N", 0.5, 0.3333, 0.1251], ["N", 0.6667, 0.6667, 0.1251], ["N", 0.8333, 1.0, 0.1251], ["N", 0.6667, 0.1667, 0.1251], ["N", 0.8333, 0.5, 0.1251], ["N", 0.0, 0.8333, 0.1251], ["N", 1.0, 0.3333, 0.1251], ["Ga", 0.1667, 0.6667, 0.167], ["Ga", 0.3333, 1.0, 0.167], ["Ga", 0.1667, 0.1667, 0.167], ["Ga", 0.3333, 0.5, 0.167], ["Ga", 0.5, 0.8333, 0.167], ["Ga", 0.5, 0.3333, 0.167], ["Ga", 0.6667, 0.6667, 0.167], ["Ga", 0.8333, 1.0, 0.167], ["Ga", 0.6667, 0.1667, 0.167], ["Ga", 0.8333, 0.5, 0.167], ["Ga", 0.0, 0.8333, 0.167], ["Ga", 1.0, 0.3333, 0.167], ["N", 0.0, 0.5, 0.1807], ["N", 0.1667, 0.8333, 0.1807], ["N", 0.0, 0.0, 0.1807], ["N", 0.1667, 0.3333, 0.1807], ["N", 0.3333, 0.6667, 0.1807], ["N", 0.3333, 0.1667, 0.1807], ["N", 0.5, 0.5, 0.1807], ["N", 0.6667, 0.8333, 0.1807], ["N", 0.5, 0.0, 0.1807], ["N", 0.6667, 0.3333, 0.1807], ["N", 0.8333, 0.6667, 0.1807], ["N", 0.8333, 0.1667, 0.1807], ["Ga", 0.0, 0.5, 0.2227], ["Ga", 0.1667, 0.8333, 0.2227], ["Ga", 0.0, 0.0, 0.2227], ["Ga", 0.1667, 0.3333, 0.2227], ["Ga", 0.3333, 0.6667, 0.2227], ["Ga", 0.3333, 0.1667, 0.2227], ["Ga", 0.5, 0.5, 0.2227], ["Ga", 0.6667, 0.8333, 0.2227], ["Ga", 0.5, 0.0, 0.2227], ["Ga", 0.6667, 0.3333, 0.2227], ["Ga", 0.8333, 0.6667, 0.2227], ["Ga", 0.8333, 0.1667, 0.2227], ["N", 0.1667, 0.6667, 0.2364], ["N", 0.3333, 1.0, 0.2364], ["N", 0.1667, 0.1667, 0.2364], ["N", 0.3333, 0.5, 0.2364], ["N", 0.5, 0.8333, 0.2364], ["N", 0.5, 0.3333, 0.2364], ["N", 0.6667, 0.6667, 0.2364], ["N", 0.8333, 1.0, 0.2364], ["N", 0.6667, 0.1667, 0.2364], ["N", 0.8333, 0.5, 0.2364], ["N", 0.0, 0.8333, 0.2364], ["N", 1.0, 0.3333, 0.2364], ["H", 0.3333, 1.0, 0.2582], ["H", 0.1667, 0.1667, 0.2582], ["H", 0.3333, 0.5, 0.2582], ["H", 0.5, 0.8333, 0.2582], ["H", 0.6667, 0.6667, 0.2582], ["H", 0.6667, 0.1667, 0.2582], ["H", 0.8333, 0.5, 0.2582], ["H", 0.0, 0.8333, 0.2582], ["H", 1.0, 0.3333, 0.2582], ["O", 0.9555, 0.8414, 0.9008], ["O", 0.0444, 0.6489, 0.8531], ["Zn", 0.9856, 0.6523, 0.7792], ["O", 0.6522, 0.6561, 0.917], ["Zn", 0.4825, 0.1454, 0.6664], ["Sc", 0.508, 0.1487, 0.8332], ["Zn", 0.8831, 0.9605, 0.8772], ["Zn", 0.9851, 0.9969, 0.7566], ["O", 0.7201, 0.5521, 0.8582], ["Sc", 0.6812, 0.5026, 0.6637], ["O", 0.3374, 0.0018, 0.6929], ["O", 0.8154, 0.6746, 0.9612], ["O", 0.8261, 0.8132, 0.7468], ["Sc", 0.9059, 0.6492, 0.8791], ["O", 0.5766, 0.1824, 0.7528], ["O", 0.9928, 0.8399, 0.6904], ["Sc", 0.1647, 0.4887, 0.9403], ["O", 0.1579, 0.843, 0.9605], ["O", 0.5812, 0.3135, 0.8025], ["O", 0.5311, 0.0314, 0.6416], ["O", 0.9689, 0.3269, 0.8011], ["O", 0.0053, 0.3369, 0.9147], ["Zn", 0.997, 0.1636, 0.9378], ["Sc", 0.8169, 0.8245, 0.934], ["Zn", 0.0453, 0.3558, 0.7636], ["Sc", 0.0672, 0.5029, 0.8299], ["O", 0.3104, 0.0384, 0.9084], ["Sc", 0.8409, 0.3478, 0.9337], ["O", 0.3304, 0.6512, 0.961], ["O", 0.035, 0.1877, 0.7426], ["O", 0.528, 0.6965, 0.7455], ["O", 0.8361, 0.1741, 0.9612], ["O", 0.1787, 0.9492, 0.8463], ["Sc", 0.0106, 0.9252, 0.821], ["O", 0.7443, 0.9658, 0.8503], ["O", 0.3359, 0.1607, 0.6422], ["O", 0.6009, 0.5849, 0.7878], ["O", 0.0179, 0.506, 0.6404], ["O", 0.6519, 0.8319, 0.9597], ["Sc", 0.6711, 0.0114, 0.6644], ["O", 0.4979, 0.9821, 0.8551], ["O", 0.7114, 0.0015, 0.7452], ["O", 0.0402, 0.7091, 0.7418], ["O", 0.007, 0.3218, 0.6911], ["O", 0.0439, 0.0932, 0.8531], ["Sc", 0.7676, 0.3107, 0.7844], ["O", 0.1832, 0.3169, 0.641], ["Sc", 0.322, 0.3205, 0.9339], ["Sc", 0.68, 0.8378, 0.7195], ["Sc", 0.1899, 0.4942, 0.7054], ["O", 0.1595, 0.1834, 0.908], ["O", 0.6719, 0.3341, 0.9601], ["Sc", 0.2349, 0.1009, 0.8743], ["O", 0.8512, 0.1763, 0.6417], ["O", 0.3955, 0.3321, 0.7516], ["Sc", 0.2201, 0.2136, 0.7297], ["O", 0.8258, 0.7546, 0.8165], ["Sc", 0.561, 0.9982, 0.77], ["O", 0.8669, 0.5053, 0.8024], ["Sc", 0.4864, 0.6417, 0.9383], ["Sc", 0.8657, 0.3603, 0.6641], ["Sc", 0.6023, 0.3729, 0.8782], ["Sc", 0.1749, 0.9752, 0.6693], ["Sc", 0.6765, 0.0169, 0.9416], ["O", 0.1656, 0.3262, 0.9614], ["O", 0.9187, 0.0066, 0.7953], ["Sc", 0.8453, 0.8346, 0.6638], ["O", 0.8014, 0.4837, 0.9086], ["Sc", 0.881, 0.1356, 0.8212], ["O", 0.8985, 0.2381, 0.8588], ["Sc", 0.4883, 0.6661, 0.6657], ["Sc", 0.551, 0.5264, 0.7469], ["Sc", 0.3522, 0.6798, 0.7694], ["Sc", 0.235, 0.8393, 0.8222], ["Sc", 0.0803, 0.2916, 0.8771], ["O", 0.9956, 0.4837, 0.9604], ["O", 0.6615, 0.1562, 0.9146], ["O", 0.8358, 0.0078, 0.6902], ["O", 0.1756, 0.4509, 0.8535], ["Zn", 0.1793, 0.6776, 0.6546], ["O", 0.2016, 0.0564, 0.7535], ["O", 0.8177, 0.6711, 0.64], ["O", 0.6704, 0.2629, 0.8591], ["O", 0.2178, 0.6588, 0.8035], ["Zn", 0.5648, 0.8909, 0.8317], ["O", 0.99, 0.9945, 0.9583], ["Sc", 0.0204, 0.1743, 0.6639], ["O", 0.3234, 0.4914, 0.9169], ["O", 0.4167, 0.2387, 0.8573], ["Zn", 0.2045, 0.8824, 0.7525], ["O", 0.5285, 0.3278, 0.6883], ["O", 0.5373, 0.8435, 0.6912], ["O", 0.215, 0.5022, 0.7485], ["O", 0.1734, 0.8381, 0.6405], ["O", 0.5076, 0.5033, 0.6423], ["O", 0.5021, 0.3333, 0.9167], ["O", 0.6893, 0.6824, 0.6917], ["O", 0.8252, 0.4907, 0.691], ["Sc", 0.4784, 0.1453, 0.9343], ["Zn", 0.372, 0.8563, 0.7047], ["Sc", 0.7165, 0.795, 0.7852], ["O", 0.2203, 0.6725, 0.6945], ["Sc", 0.7101, 0.5378, 0.8153], ["O", 0.6943, 0.12, 0.8039], ["O", 0.3941, 0.0186, 0.799], ["O", 0.4911, 0.4889, 0.9616], ["O", 0.858, 0.3237, 0.7455], ["O", 0.8066, 0.9962, 0.9124], ["Sc", 0.8814, 0.6771, 0.718], ["Sc", 0.6716, 0.5044, 0.9392], ["Sc", 0.6784, 0.3298, 0.7179], ["O", 0.6691, 0.8387, 0.6421], ["O", 0.539, 0.8211, 0.7945], ["O", 0.0998, 0.8417, 0.7948], ["O", 0.5094, 0.0129, 0.9607], ["O", 0.7135, 0.1887, 0.6925], ["O", 0.7146, 0.5024, 0.7406], ["O", 0.3582, 0.4873, 0.6917], ["Sc", 0.149, 0.9714, 0.9358], ["O", 0.32, 0.1565, 0.9596], ["O", 0.3683, 0.8514, 0.7499], ["Sc", 0.4262, 0.1906, 0.7735], ["O", 0.3477, 0.6695, 0.6403], ["Sc", 0.7026, 0.1127, 0.8738], ["Sc", 0.3489, 0.3305, 0.6649], ["Sc", 0.8532, 0.1695, 0.7204], ["O", 0.1832, 0.1702, 0.6883], ["O", 0.7002, 0.355, 0.6407], ["O", 0.0066, 0.0017, 0.6418]]}, "structure_after_r2scan": {"lattice_angstrom": [[9.567, 5.524, 0.0], [-9.567, 5.524, 0.0], [0.0, 0.0, 46.657]], "sites_fractional": [["Ga", 0.0056, 0.5038, 0.6008], ["Ga", 0.1703, 0.8368, 0.6012], ["Ga", 0.0047, 0.002, 0.6015], ["Ga", 0.1719, 0.3353, 0.6015], ["Ga", 0.3391, 0.6696, 0.6008], ["Ga", 0.3361, 0.1665, 0.602], ["Ga", 0.5039, 0.5027, 0.6014], ["Ga", 0.669, 0.8356, 0.6017], ["Ga", 0.5043, 0.0051, 0.602], ["Ga", 0.6738, 0.3371, 0.6013], ["Ga", 0.8364, 0.6692, 0.6009], ["Ga", 0.8383, 0.1702, 0.6011], ["N", 0.1721, 0.6705, 0.5875], ["N", 0.3378, 0.0027, 0.5877], ["N", 0.1705, 0.1674, 0.5876], ["N", 0.3374, 0.5013, 0.5876], ["N", 0.5047, 0.8387, 0.5878], ["N", 0.5039, 0.335, 0.5885], ["N", 0.6682, 0.6693, 0.5875], ["N", 0.837, 0.002, 0.5881], ["N", 0.6723, 0.1705, 0.5875], ["N", 0.8388, 0.5044, 0.5872], ["N", 0.0029, 0.8357, 0.5876], ["N", 0.0054, 0.3357, 0.5876], ["Ga", 0.1674, 0.6673, 0.5458], ["Ga", 0.3341, 0.0005, 0.546], ["Ga", 0.1672, 0.1666, 0.546], ["Ga", 0.3337, 0.5, 0.5459], ["Ga", 0.5008, 0.8345, 0.546], ["Ga", 0.5004, 0.3334, 0.5463], ["Ga", 0.6666, 0.6671, 0.5458], ["Ga", 0.8338, 0.0001, 0.5461], ["Ga", 0.6673, 0.1671, 0.5459], ["Ga", 0.834, 0.5006, 0.5457], ["Ga", 0.0004, 0.8337, 0.5459], ["Ga", 0.0008, 0.3336, 0.5459], ["N", 0.0, 0.5, 0.532], ["N", 0.1667, 0.8333, 0.532], ["N", 0.0, 0.0, 0.532], ["N", 0.1667, 0.3333, 0.532], ["N", 0.3333, 0.6667, 0.532], ["N", 0.3333, 0.1667, 0.532], ["N", 0.5, 0.5, 0.532], ["N", 0.6667, 0.8333, 0.532], ["N", 0.5, 0.0, 0.532], ["N", 0.6667, 0.3333, 0.532], ["N", 0.8333, 0.6667, 0.532], ["N", 0.8333, 0.1667, 0.532], ["Ga", 0.0, 0.5, 0.49], ["Ga", 0.1667, 0.8333, 0.49], ["Ga", 0.0, 0.0, 0.49], ["Ga", 0.1667, 0.3333, 0.49], ["Ga", 0.3333, 0.6667, 0.49], ["Ga", 0.3333, 0.1667, 0.49], ["Ga", 0.5, 0.5, 0.49], ["Ga", 0.6667, 0.8333, 0.49], ["Ga", 0.5, 0.0, 0.49], ["Ga", 0.6667, 0.3333, 0.49], ["Ga", 0.8333, 0.6667, 0.49], ["Ga", 0.8333, 0.1667, 0.49], ["N", 0.1667, 0.6667, 0.4763], ["N", 0.3333, 1.0, 0.4763], ["N", 0.1667, 0.1667, 0.4763], ["N", 0.3333, 0.5, 0.4763], ["N", 0.5, 0.8333, 0.4763], ["N", 0.5, 0.3333, 0.4763], ["N", 0.6667, 0.6667, 0.4763], ["N", 0.8333, 1.0, 0.4763], ["N", 0.6667, 0.1667, 0.4763], ["N", 0.8333, 0.5, 0.4763], ["N", 0.0, 0.8333, 0.4763], ["N", 1.0, 0.3333, 0.4763], ["Ga", 0.1667, 0.6667, 0.4344], ["Ga", 0.3333, 1.0, 0.4344], ["Ga", 0.1667, 0.1667, 0.4344], ["Ga", 0.3333, 0.5, 0.4344], ["Ga", 0.5, 0.8333, 0.4344], ["Ga", 0.5, 0.3333, 0.4344], ["Ga", 0.6667, 0.6667, 0.4344], ["Ga", 0.8333, 1.0, 0.4344], ["Ga", 0.6667, 0.1667, 0.4344], ["Ga", 0.8333, 0.5, 0.4344], ["Ga", 0.0, 0.8333, 0.4344], ["Ga", 1.0, 0.3333, 0.4344], ["N", 0.0, 0.5, 0.4206], ["N", 0.1667, 0.8333, 0.4206], ["N", 0.0, 0.0, 0.4206], ["N", 0.1667, 0.3333, 0.4206], ["N", 0.3333, 0.6667, 0.4206], ["N", 0.3333, 0.1667, 0.4206], ["N", 0.5, 0.5, 0.4206], ["N", 0.6667, 0.8333, 0.4206], ["N", 0.5, 0.0, 0.4206], ["N", 0.6667, 0.3333, 0.4206], ["N", 0.8333, 0.6667, 0.4206], ["N", 0.8333, 0.1667, 0.4206], ["Ga", 0.0, 0.5, 0.3787], ["Ga", 0.1667, 0.8333, 0.3787], ["Ga", 0.0, 0.0, 0.3787], ["Ga", 0.1667, 0.3333, 0.3787], ["Ga", 0.3333, 0.6667, 0.3787], ["Ga", 0.3333, 0.1667, 0.3787], ["Ga", 0.5, 0.5, 0.3787], ["Ga", 0.6667, 0.8333, 0.3787], ["Ga", 0.5, 0.0, 0.3787], ["Ga", 0.6667, 0.3333, 0.3787], ["Ga", 0.8333, 0.6667, 0.3787], ["Ga", 0.8333, 0.1667, 0.3787], ["N", 0.1667, 0.6667, 0.365], ["N", 0.3333, 1.0, 0.365], ["N", 0.1667, 0.1667, 0.365], ["N", 0.3333, 0.5, 0.365], ["N", 0.5, 0.8333, 0.365], ["N", 0.5, 0.3333, 0.365], ["N", 0.6667, 0.6667, 0.365], ["N", 0.8333, 1.0, 0.365], ["N", 0.6667, 0.1667, 0.365], ["N", 0.8333, 0.5, 0.365], ["N", 0.0, 0.8333, 0.365], ["N", 1.0, 0.3333, 0.365], ["H", 0.3333, 1.0, 0.3431], ["H", 0.1667, 0.1667, 0.3431], ["H", 0.3333, 0.5, 0.3431], ["H", 0.5, 0.8333, 0.3431], ["H", 0.6667, 0.6667, 0.3431], ["H", 0.6667, 0.1667, 0.3431], ["H", 0.8333, 0.5, 0.3431], ["H", 0.0, 0.8333, 0.3431], ["H", 1.0, 0.3333, 0.3431], ["Ga", 0.9972, 0.4992, 0.9999], ["Ga", 0.162, 0.8308, 0.9988], ["Ga", 0.9951, 0.9958, 0.9989], ["Ga", 0.1627, 0.3293, 0.0009], ["Ga", 0.328, 0.6639, 0.9995], ["Ga", 0.3278, 0.1613, 0.9998], ["Ga", 0.4941, 0.4957, 0.0011], ["Ga", 0.6598, 0.8288, 0.0001], ["Ga", 0.4949, 0.9978, 0.0006], ["Ga", 0.6641, 0.3309, 0.0006], ["Ga", 0.8308, 0.6666, 0.9999], ["Ga", 0.8318, 0.1672, 0.0019], ["N", 0.1633, 0.6654, 0.0133], ["N", 0.3292, 0.9972, 0.0138], ["N", 0.1616, 0.1619, 0.0134], ["N", 0.3288, 0.4972, 0.014], ["N", 0.4948, 0.8303, 0.0135], ["N", 0.4955, 0.3292, 0.0135], ["N", 0.6613, 0.664, 0.0137], ["N", 0.8287, 0.9963, 0.0132], ["N", 0.6635, 0.1648, 0.0144], ["N", 0.8309, 0.4996, 0.0135], ["N", 0.9959, 0.8321, 0.0137], ["N", 0.9985, 0.3329, 0.0144], ["Ga", 0.1664, 0.6669, 0.0552], ["Ga", 0.3325, 0.9995, 0.0555], ["Ga", 0.1659, 0.1657, 0.0555], ["Ga", 0.3328, 0.5, 0.0557], ["Ga", 0.4992, 0.8328, 0.0555], ["Ga", 0.4993, 0.3325, 0.0556], ["Ga", 0.6663, 0.6666, 0.0556], ["Ga", 0.8331, 0.9991, 0.0554], ["Ga", 0.666, 0.1665, 0.056], ["Ga", 0.8334, 0.5003, 0.0555], ["Ga", 0.9997, 0.8334, 0.0553], ["Ga", 0.0002, 0.3339, 0.056], ["N", 0.0, 0.5, 0.0694], ["N", 0.1667, 0.8333, 0.0694], ["N", 0.0, 0.0, 0.0694], ["N", 0.1667, 0.3333, 0.0694], ["N", 0.3333, 0.6667, 0.0694], ["N", 0.3333, 0.1667, 0.0694], ["N", 0.5, 0.5, 0.0694], ["N", 0.6667, 0.8333, 0.0694], ["N", 0.5, 0.0, 0.0694], ["N", 0.6667, 0.3333, 0.0694], ["N", 0.8333, 0.6667, 0.0694], ["N", 0.8333, 0.1667, 0.0694], ["Ga", 0.0, 0.5, 0.1113], ["Ga", 0.1667, 0.8333, 0.1113], ["Ga", 0.0, 0.0, 0.1113], ["Ga", 0.1667, 0.3333, 0.1113], ["Ga", 0.3333, 0.6667, 0.1113], ["Ga", 0.3333, 0.1667, 0.1113], ["Ga", 0.5, 0.5, 0.1113], ["Ga", 0.6667, 0.8333, 0.1113], ["Ga", 0.5, 0.0, 0.1113], ["Ga", 0.6667, 0.3333, 0.1113], ["Ga", 0.8333, 0.6667, 0.1113], ["Ga", 0.8333, 0.1667, 0.1113], ["N", 0.1667, 0.6667, 0.1251], ["N", 0.3333, 1.0, 0.1251], ["N", 0.1667, 0.1667, 0.1251], ["N", 0.3333, 0.5, 0.1251], ["N", 0.5, 0.8333, 0.1251], ["N", 0.5, 0.3333, 0.1251], ["N", 0.6667, 0.6667, 0.1251], ["N", 0.8333, 1.0, 0.1251], ["N", 0.6667, 0.1667, 0.1251], ["N", 0.8333, 0.5, 0.1251], ["N", 0.0, 0.8333, 0.1251], ["N", 1.0, 0.3333, 0.1251], ["Ga", 0.1667, 0.6667, 0.167], ["Ga", 0.3333, 1.0, 0.167], ["Ga", 0.1667, 0.1667, 0.167], ["Ga", 0.3333, 0.5, 0.167], ["Ga", 0.5, 0.8333, 0.167], ["Ga", 0.5, 0.3333, 0.167], ["Ga", 0.6667, 0.6667, 0.167], ["Ga", 0.8333, 1.0, 0.167], ["Ga", 0.6667, 0.1667, 0.167], ["Ga", 0.8333, 0.5, 0.167], ["Ga", 0.0, 0.8333, 0.167], ["Ga", 1.0, 0.3333, 0.167], ["N", 0.0, 0.5, 0.1807], ["N", 0.1667, 0.8333, 0.1807], ["N", 0.0, 0.0, 0.1807], ["N", 0.1667, 0.3333, 0.1807], ["N", 0.3333, 0.6667, 0.1807], ["N", 0.3333, 0.1667, 0.1807], ["N", 0.5, 0.5, 0.1807], ["N", 0.6667, 0.8333, 0.1807], ["N", 0.5, 0.0, 0.1807], ["N", 0.6667, 0.3333, 0.1807], ["N", 0.8333, 0.6667, 0.1807], ["N", 0.8333, 0.1667, 0.1807], ["Ga", 0.0, 0.5, 0.2227], ["Ga", 0.1667, 0.8333, 0.2227], ["Ga", 0.0, 0.0, 0.2227], ["Ga", 0.1667, 0.3333, 0.2227], ["Ga", 0.3333, 0.6667, 0.2227], ["Ga", 0.3333, 0.1667, 0.2227], ["Ga", 0.5, 0.5, 0.2227], ["Ga", 0.6667, 0.8333, 0.2227], ["Ga", 0.5, 0.0, 0.2227], ["Ga", 0.6667, 0.3333, 0.2227], ["Ga", 0.8333, 0.6667, 0.2227], ["Ga", 0.8333, 0.1667, 0.2227], ["N", 0.1667, 0.6667, 0.2364], ["N", 0.3333, 1.0, 0.2364], ["N", 0.1667, 0.1667, 0.2364], ["N", 0.3333, 0.5, 0.2364], ["N", 0.5, 0.8333, 0.2364], ["N", 0.5, 0.3333, 0.2364], ["N", 0.6667, 0.6667, 0.2364], ["N", 0.8333, 1.0, 0.2364], ["N", 0.6667, 0.1667, 0.2364], ["N", 0.8333, 0.5, 0.2364], ["N", 0.0, 0.8333, 0.2364], ["N", 1.0, 0.3333, 0.2364], ["H", 0.3333, 1.0, 0.2582], ["H", 0.1667, 0.1667, 0.2582], ["H", 0.3333, 0.5, 0.2582], ["H", 0.5, 0.8333, 0.2582], ["H", 0.6667, 0.6667, 0.2582], ["H", 0.6667, 0.1667, 0.2582], ["H", 0.8333, 0.5, 0.2582], ["H", 0.0, 0.8333, 0.2582], ["H", 1.0, 0.3333, 0.2582], ["O", 0.9537, 0.8406, 0.9025], ["O", 0.0205, 0.5975, 0.8597], ["Zn", 0.0246, 0.6513, 0.7819], ["O", 0.6465, 0.6539, 0.9165], ["Zn", 0.4823, 0.1469, 0.6659], ["Sc", 0.5269, 0.1385, 0.8309], ["Zn", 0.9023, 0.9685, 0.8787], ["Zn", 0.9861, 0.9997, 0.7571], ["O", 0.7113, 0.5279, 0.8583], ["Sc", 0.6811, 0.5052, 0.6639], ["O", 0.3383, 0.0035, 0.6926], ["O", 0.8085, 0.6688, 0.9608], ["O", 0.8254, 0.8165, 0.747], ["Sc", 0.8949, 0.6352, 0.8796], ["O", 0.5789, 0.1898, 0.7527], ["O", 0.9906, 0.8389, 0.6908], ["Sc", 0.1556, 0.4787, 0.939], ["O", 0.1515, 0.8387, 0.9605], ["O", 0.5875, 0.3165, 0.8032], ["O", 0.53, 0.0319, 0.6411], ["O", 0.9676, 0.3292, 0.7994], ["O", 0.9873, 0.3184, 0.9125], ["Zn", 0.9919, 0.1574, 0.937], ["Sc", 0.8116, 0.8189, 0.9345], ["Zn", 0.0448, 0.3601, 0.7621], ["Sc", 0.0674, 0.4859, 0.8327], ["O", 0.3076, 0.0244, 0.9092], ["Sc", 0.8325, 0.3443, 0.9361], ["O", 0.3213, 0.64, 0.9601], ["O", 0.0324, 0.1896, 0.7422], ["O", 0.5278, 0.7012, 0.746], ["O", 0.8315, 0.1712, 0.962], ["O", 0.1536, 0.9136, 0.8488], ["Sc", 0.0098, 0.9184, 0.8206], ["O", 0.7535, 0.9965, 0.8534], ["O", 0.3344, 0.1608, 0.6419], ["O", 0.6035, 0.586, 0.7868], ["O", 0.0175, 0.5067, 0.6401], ["O", 0.6451, 0.8268, 0.9591], ["Sc", 0.669, 0.0119, 0.6643], ["O", 0.4358, 0.9355, 0.8455], ["O", 0.7082, 0.0053, 0.7446], ["O", 0.0431, 0.7061, 0.7429], ["O", 0.0059, 0.3226, 0.6905], ["O", 0.0586, 0.0953, 0.8542], ["Sc", 0.7693, 0.32, 0.7828], ["O", 0.1816, 0.3167, 0.6407], ["Sc", 0.318, 0.3123, 0.934], ["Sc", 0.6804, 0.841, 0.7194], ["Sc", 0.1883, 0.4953, 0.7052], ["O", 0.1624, 0.1733, 0.9083], ["O", 0.6669, 0.3339, 0.9608], ["Sc", 0.2373, 0.0799, 0.8734], ["O", 0.85, 0.1762, 0.6414], ["O", 0.3949, 0.3374, 0.7511], ["Sc", 0.2192, 0.2165, 0.7296], ["O", 0.8194, 0.7556, 0.8193], ["Sc", 0.558, 0.0018, 0.7691], ["O", 0.8672, 0.5108, 0.8011], ["Sc", 0.4769, 0.6349, 0.9367], ["Sc", 0.865, 0.3618, 0.6639], ["Sc", 0.6025, 0.3481, 0.878], ["Sc", 0.1735, 0.9751, 0.6697], ["Sc", 0.6736, 0.0151, 0.9421], ["O", 0.1592, 0.3203, 0.9607], ["O", 0.9151, 0.0069, 0.796], ["Sc", 0.8438, 0.8351, 0.6644], ["O", 0.7927, 0.473, 0.9095], ["Sc", 0.8779, 0.141, 0.819], ["O", 0.9431, 0.2722, 0.8548], ["Sc", 0.4872, 0.6668, 0.666], ["Sc", 0.5504, 0.5299, 0.7456], ["Sc", 0.3545, 0.6819, 0.7694], ["Sc", 0.2554, 0.8514, 0.8219], ["Sc", 0.1164, 0.3023, 0.8758], ["O", 0.9953, 0.4802, 0.9605], ["O", 0.6632, 0.159, 0.9163], ["O", 0.834, 0.0084, 0.69], ["O", 0.2083, 0.4559, 0.8512], ["Zn", 0.1795, 0.6786, 0.6544], ["O", 0.1987, 0.0602, 0.753], ["O", 0.8159, 0.6725, 0.6399], ["O", 0.6781, 0.2362, 0.8607], ["O", 0.2021, 0.6577, 0.8025], ["Zn", 0.5768, 0.8994, 0.8336], ["O", 0.9848, 0.9907, 0.9584], ["Sc", 0.0194, 0.1747, 0.6639], ["O", 0.3113, 0.4789, 0.9153], ["O", 0.4214, 0.2124, 0.8565], ["Zn", 0.2014, 0.8863, 0.7533], ["O", 0.5263, 0.3284, 0.6879], ["O", 0.5362, 0.8449, 0.6912], ["O", 0.2179, 0.506, 0.7483], ["O", 0.1715, 0.8388, 0.6405], ["O", 0.5062, 0.5036, 0.6422], ["O", 0.4967, 0.3251, 0.9161], ["O", 0.6846, 0.6833, 0.6916], ["O", 0.8244, 0.4916, 0.6907], ["Sc", 0.4727, 0.1376, 0.9346], ["Zn", 0.3703, 0.8572, 0.7051], ["Sc", 0.7129, 0.794, 0.7853], ["O", 0.2211, 0.6738, 0.694], ["Sc", 0.711, 0.5383, 0.8149], ["O", 0.691, 0.1249, 0.8038], ["O", 0.3945, 0.0291, 0.7963], ["O", 0.4844, 0.4859, 0.9608], ["O", 0.8587, 0.3279, 0.7443], ["O", 0.8125, 0.0052, 0.9123], ["Sc", 0.8855, 0.6769, 0.7195], ["Sc", 0.6629, 0.4988, 0.9382], ["Sc", 0.6749, 0.33, 0.7171], ["O", 0.6681, 0.8398, 0.642], ["O", 0.544, 0.8277, 0.7953], ["O", 0.1046, 0.8504, 0.7944], ["O", 0.5064, 0.0091, 0.9612], ["O", 0.7125, 0.1896, 0.6918], ["O", 0.711, 0.5017, 0.7396], ["O", 0.3565, 0.4877, 0.6917], ["Sc", 0.1412, 0.9643, 0.9352], ["O", 0.3182, 0.1532, 0.9597], ["O", 0.3671, 0.8519, 0.7501], ["Sc", 0.4315, 0.2032, 0.774], ["O", 0.3476, 0.6696, 0.6401], ["Sc", 0.7805, 0.1579, 0.8802], ["Sc", 0.3475, 0.3309, 0.6648], ["Sc", 0.8524, 0.1711, 0.7199], ["O", 0.1817, 0.1703, 0.6881], ["O", 0.6987, 0.3561, 0.6406], ["O", 0.0045, 0.0008, 0.6419]]}, "definitions": "The barrier for holes is the channel's valence edge less the insulator's, and that for electrons is the insulator's conduction edge less the channel's. By our own rule, the glass's valence edge passes over one filled level for every 20 anions, which in oxides usually puts it 0.2 to 0.7 eV under the highest, and with nitrogen can put it further. Its conduction edge passes over up to as many empty levels that are spread over fewer than ten atoms.", "run_times": ["r²SCAN and HSE06 on the channel's crystal (4 atoms): 11 s on 16 vCPUs (Intel Xeon).", "melt, quench and vibrations of the glass with PET-MAD, 6 runs (108 atoms): 1,320 to 2,812 s each on 4 vCPUs (AMD EPYC, Intel Xeon).", "r²SCAN relaxation of the glass in the DFT code, 6 runs (108 atoms): 147 to 387 s each on 16 vCPUs (AMD EPYC, Intel Xeon).", "levels of the glass in the DFT code, once with HSE06 and twice with dielectric-dependent PBE0, 6 runs (108 atoms): 472 to 803 s each on 16 vCPUs (Intel Xeon).", "melt and quench of the insulator on the channel with PET-MAD, 10 runs (297 atoms): 1,403 to 1,915 s each on 16 vCPUs (AMD EPYC).", "r²SCAN relaxation of the stack in the DFT code, 10 runs (387 atoms): 379 to 889 s each on 16 vCPUs (Intel Xeon)."]}